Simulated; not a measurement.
{"property": "XPS core-level shifts at a defect", "host": "orthorhombic Si₂N₂O", "formula": "Si2N2O", "space_group": "Cmc2_1", "defect": "C on a site of N next to N on a site of O", "symbol": "C_N–N_O(+2)", "charge": 2, "series": ["Core-level shifts of the host's atoms around a guest on a site of N next to N on a site of O in orthorhombic Si₂N₂O"], "method": "Every value is calculated by DFT, and not measured, in the plane-wave PAW program VASP 6.6.1. The cell has 160 sites, on a lattice from r²SCAN in our DFT code, with one mean-value k-point, a cutoff of 410 eV and the PAW files C, N, O and Si_GW. The start is the lowest state of this charge in an earlier search of many sites, shapes and spins, in r²SCAN and HSE06. Its relaxation is in the meta-GGA r²SCAN, as a closed shell. That state's bonds, charges and core levels are used to choose at most three atoms, within 5.5 Å of the defect. On that structure, r²SCAN, the screened hybrid HSE06 and the GGA PBEsol give each one's binding energy as the difference of two total energies (ΔSCF), without and with a whole core hole. Its electron leaves the cell, the valence electrons relax, and the atoms and the other core electrons are held. The hole has no spin, and there is no spin–orbit coupling. Such an energy holds a constant of the PAW file, so only its shift is given, from a reference in the same supercell. Our own code aligns each cell with the perfect one by its far atoms' core levels, and takes out the potential of a charged defect's images, as Kumagai and Oba's point charges (Phys. Rev. B 89, 195205) in the crystal's calculated static permittivity. Bader charges are from critic2, with the smooth valence density summed in the whole density's basins, so they can differ from all-electron ones. The warm-ups start from neutral atoms' density, which in a charged cell draws a harmless warning from VASP's mixer (BRMIX).", "definitions": "A positive shift is to a higher binding energy. It's that between two peaks of one sample, with one Fermi level, in the limit of few defects. A defect that moves the Fermi level also moves all the peaks together, which isn't counted. A charged defect's own potential is counted, with no screening by free carriers or by a nearby defect of the other sign. The initial-state part is from the Kohn–Sham core level in the ground state, and the screening part is the rest, which is negative where the electrons screen the hole better than at the reference. The final state is the one that an SCF with a closed shell reached, and there are no satellites, widths or intensities. Few atoms lie beside a dilute defect, so a shift doesn't show that its peak could be seen. A small v is a vacancy.", "lab_check": "This method missed its lab check, whose mark was a mean miss of 25%. On 36 shifts of a host's atom with one or two known bonds changed, r²SCAN's mean miss was 0.63 eV, or 56% of the measured shifts' mean size (59% in HSE06 and 52% in PBEsol). Of the 34 that were measured at 0.3 eV or more, it gave 33 the right sign and 1 almost no shift, but it gave the smaller shift of Si–H in silicon the wrong sign. All are lines of O, C, Si, Ge or As, so no metal's line was checked, and none was measured at a lone defect in a bulk crystal. They are of the same bond at a surface, at an interface or in a film, where its strain, screening and charge differ. Our shift was too large in 13 of the 14 where our defect was charged (mostly O–H), and too small in 15 of the 22 where it was neutral. On 6 shifts between two forms of a guest, mostly in heavily doped or implanted samples, r²SCAN's mean miss was 2.55 eV (89%), with every sign right. Most of that miss is from two shifts in SiO₂ between forms of opposite charge, which it made about 2.5 times too large.", "known_error": "In our tests in r²SCAN, a cell about twice as large moved 35 shifts at 16 charged defects by a mean 0.02 eV (1.5% of their mean size) and at most 0.08, and 12 shifts at 6 neutral ones by a mean 0.04 eV (6%) and at most 0.15, at a deep defect in silicon. A cutoff of 600 eV with harder PAW files for the light elements moved 20 shifts by a mean 0.01 eV (0.7%). Like atoms' core levels in the perfect cells differ by up to 0.04 eV, and mostly by under 0.01, so a shift of under 0.1 eV means little. Searching 61 defects again, with three times the random moves, found a lower state at 7 of their 183 stable charges (4%).", "notes": ["In our tests on a few gas molecules, the frozen core of this PAW file for Si made Si 2p shifts about 10% larger than all-electron ΔSCF's in PySCF with bonds to F or Cl, and about 20% with bonds to O."], "lines": [{"line": "C 1s", "atom": "C1", "which": "the defect's own C", "neighbours_in_r²SCAN": "1 N at 1.34 Å and 2 Si at 1.80 to 1.92 Å", "Bader_charge_in_r²SCAN_e": -0.57, "against": "the line of C_N(-1) in the same crystal", "no_value": {"r²SCAN": "With the core hole, the far atoms feel about half of the usual charge or less, by a rough test of ours. So unless a filled defect level is only polarised, the valence band may have given the defect much of an electron, leaving a hole spread over the cell, whose energy this cell can't give."}}, {"line": "N 1s", "atom": "N2", "which": "part of the defect itself, on no site of N's own or sharing one", "neighbours_in_r²SCAN": "1 C at 1.34 Å and 2 Si at 1.76 to 1.86 Å", "Bader_charge_in_r²SCAN_e": -1.66, "against": "the line of N in the perfect crystal", "no_value": {"r²SCAN": "With the core hole, the far atoms feel about half of the usual charge or less, by a rough test of ours. So unless a filled defect level is only polarised, the valence band may have given the defect much of an electron, leaving a hole spread over the cell, whose energy this cell can't give."}}, {"line": "Si 2p", "atom": "Si3", "which": "the Si whose bonds the defect changes most, or one of several such, which is on or near a site of its own, 1.8 Å from the nearest part of the defect", "neighbours_in_r²SCAN": "3 N at 1.65 to 1.76 Å and 1 C at 1.80 Å", "Bader_charge_in_r²SCAN_e": 2.95, "against": "the line of Si in the perfect crystal", "note": "With the hole the far atoms feel only part of the charge that they do of a hole in the perfect crystal (67% in PBEsol). So some charge may have fallen towards that hole, or another final state may lie close by, and this shift is less sure.", "shift_eV": {"r²SCAN": 1.02, "HSE06": 1.18, "PBEsol": 0.98}, "agreement_between_methods": "The three methods agree on the sign. They span 0.20 eV, or 19% of their mean size.", "parts_in_r²SCAN_eV": {"initial_state": 1.45, "screening": -0.43}, "alignment_and_images_included_in_r²SCAN_eV": 1.05, "reference_sites_in_r²SCAN": [{"neighbours": "1 O at 1.63 Å and 3 N at 1.72 to 1.73 Å", "Bader_charge_e": 3.13}]}], "structure_in_r²SCAN": {"shape": "One C lies 0.91 Å from a 3-fold site of N, with 1 N at 1.34 Å and 2 Si at 1.80 to 1.92 Å. One N lies 0.77 Å from a 2-fold site of O, with 1 C at 1.34 Å and 2 Si at 1.76 to 1.86 Å. Those two atoms are 1.34 Å apart.", "largest_force_eV_per_Å": 0.02, "triplet_above_the_closed_shell_at_this_structure_and_k_point_eV": 1.24, "nearest_and_most_shifted_atoms": {"columns": "atom, x, y and z (Å from the defect's middle), Bader charge (e), and initial-state shift (eV; C 1s, N 1s, O 1s and Si 2p) from its own site in the perfect crystal, or for one of the defect's own atoms from its reference", "rows": ["C1 0.426 0.180 -0.481 -0.57 +7.27", "N2 -0.426 -0.179 0.481 -1.66 +4.00", "Si3 1.213 -0.101 1.114 +2.95 +1.45", "Si4 -2.253 -0.021 0.784 +3.07 +1.52", "Si5 0.620 1.728 -1.595 +3.06 +1.44", "N6 -2.669 0.122 -0.850 -2.30 +1.11", "O7 -0.885 2.271 -1.467 -1.62 +1.17", "N8 1.436 1.404 1.800 -2.31 +1.31", "N9 1.725 2.743 -0.733 -2.28 +1.42", "N10 -2.547 1.436 1.635 -2.28 +1.43", "Si11 2.478 -1.514 -1.676 +2.99 +2.42", "N12 1.958 -1.424 1.756 -2.31 +1.75", "N13 -2.962 -1.321 1.651 -2.29 +1.44", "N14 1.243 1.399 -3.154 -2.30 +1.33", "N15 1.880 -2.745 -0.734 -2.27 +2.23", "Si16 2.217 2.670 0.925 +3.13 +1.09", "N17 1.816 -1.366 -3.190 -2.29 +1.90", "O18 3.819 -0.815 -1.230 -1.62 +2.24", "Si19 2.280 -2.932 0.966 +3.14 +1.48"]}, "references": {"C_N(-1)": "One C lies on a 3-fold site of N, with 3 Si at 1.73 to 1.74 Å."}, "primitive_cell_Å": ["0.0000 0.0000 4.8559", "4.4423 2.7505 0.0000", "-4.4423 2.7505 0.0000"], "supercell_matrix": [[-2, 2, 1], [-2, -2, -1], [0, -2, 1]], "nearest_image_Å": 13.5}, "run_times": ["r²SCAN relaxation in VASP, with core levels and a triplet's single point, 2 runs (160 atoms): 808 to 1,705 s each on 16 vCPUs (AMD EPYC).", "r²SCAN relaxation of the perfect cell in VASP, with core levels (160 atoms): 292 s on 16 vCPUs (AMD EPYC).", "r²SCAN single point in VASP, and its Bader charges in critic2, 3 runs (160 atoms): 235 to 393 s each on 16 vCPUs (AMD EPYC).", "r²SCAN single points without a core hole and with each, in VASP, from a semilocal warm-up, 4 runs (160 atoms): 541 to 1,788 s each on 16 vCPUs (AMD EPYC, Intel Xeon).", "HSE06 single point without a core hole, in VASP, from a semilocal warm-up, 2 runs (160 atoms): 772 to 838 s each on 16 vCPUs (AMD EPYC).", "HSE06 single point with a core hole, in VASP, from a semilocal warm-up, 2 runs (160 atoms): 770 to 813 s each on 16 vCPUs (AMD EPYC, Intel Xeon).", "PBEsol single points without a core hole and with each, in VASP, from a semilocal warm-up, 2 runs (160 atoms): 157 to 507 s each on 16 vCPUs (AMD EPYC, Intel Xeon).", "PBEsol single point without a core hole, in VASP, from a semilocal warm-up (160 atoms): 70 s on 16 vCPUs (AMD EPYC)."]}